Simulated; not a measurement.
{"formula": "Ag2SiS3", "space_group": "Cmc2_1", "property": "Seebeck coefficient against doping and temperature", "of": {"carriers": "holes"}, "method": {"name": "Boltzmann equation at a constant relaxation time, on r²SCAN's bands with spin–orbit coupling", "program": "The DFT code and BoltzTraP2 26.3.1", "known_error": "In our only tests with gaps over 1 eV in r²SCAN, on three oxides and TiCoSb, whose gaps reach 2.2 eV, it fell short of all 14 measured coefficients, typically by a third."}, "notes": ["BoltzTraP2 interpolated the bands from 204 k-points that symmetry leaves distinct, and misses further points near the edges by about 1 meV.", "Each mass is that of one parabolic band with as many holes and the same conductivity or Seebeck coefficient.", "The values without an axis are for grains of all orientations side by side.", "While one sign of carrier conducts, the coefficient depends on how the relaxation time changes with energy, and not on its length. The second set of values has scattering in proportion to the density of states, which in doped crystals missed measurements by more, nearly always falling short, and sometimes had the wrong sign.", "The highest power factor is sought among the dopings of 10¹⁷ to 10²¹ per cm³ that give the coefficient the carriers' own sign, and leave the Fermi level within 0.5 eV of the gap.", "Doping only moves the Fermi level in the static crystal's bands, which is crude at 10²¹ per cm³. Phonon drag and polarons are left out, and whether the crystal can be so doped or so heated isn't calculated.", "The remaining notes are on the crystal's structure and ground state.", "r²SCAN puts Cu's and Ag's filled d levels too high, so such a compound's gap is typically 0.6 to 1.1 eV too narrow, and can close."], "caution": "Some of these results are doubtful; see the notes after them.", "values": {"net_doping_per_cm3": [1e+18, 1e+19, 1e+20, 1e+21], "seebeck_coefficient_microvolt_per_K": {"300 K": [554, 356, 165, 43], "600 K": [633, 435, 240, 89], "900 K": [689, 491, 295, 128]}, "seebeck_coefficient_with_scattering_by_density_of_states_microvolt_per_K": {"300 K": [522, 326, 140, -2], "600 K": [592, 394, 199, 18], "900 K": [632, 434, 237, 49]}, "seebeck_coefficient_by_axis_microvolt_per_K": {"a": {"300 K": [549, 351, 160, 37], "600 K": [624, 426, 232, 78], "900 K": [676, 478, 282, 111]}, "b": {"300 K": [587, 389, 194, 50], "600 K": [665, 467, 270, 104], "900 K": [720, 522, 325, 150]}, "c": {"300 K": [553, 355, 164, 53], "600 K": [638, 440, 247, 111], "900 K": [706, 508, 314, 153]}}, "conductivity_over_relaxation_time_1e18_per_ohm_m_s": {"300 K": [0.027, 0.27, 2.7, 23], "600 K": [0.026, 0.26, 2.5, 21], "900 K": [0.022, 0.22, 2.2, 18]}, "conductivity_over_relaxation_time_by_axis_1e18_per_ohm_m_s": {"a": {"300 K": [0.059, 0.59, 5.7, 42], "600 K": [0.053, 0.52, 5.1, 38], "900 K": [0.043, 0.43, 4.2, 32]}, "b": {"300 K": [0.0088, 0.089, 0.99, 13], "600 K": [0.011, 0.11, 1.1, 12], "900 K": [0.011, 0.11, 1.1, 10]}, "c": {"300 K": [0.015, 0.15, 1.4, 13], "600 K": [0.014, 0.14, 1.4, 12], "900 K": [0.013, 0.13, 1.2, 11]}}, "undoped_seebeck_coefficient_microvolt_per_K": {"900 K": -587}, "undoped_seebeck_coefficient_with_scattering_by_density_of_states_microvolt_per_K": {"900 K": -929}, "undoped_seebeck_coefficient_by_axis_microvolt_per_K": {"a": {"900 K": -120}, "b": {"900 K": -772}, "c": {"900 K": -824}}, "undoped_conductivity_over_relaxation_time_1e18_per_ohm_m_s": {"900 K": 0.00017}, "undoped_conductivity_over_relaxation_time_by_axis_1e18_per_ohm_m_s": {"a": {"900 K": 0.00016}, "b": {"900 K": 0.00015}, "c": {"900 K": 0.00021}}, "undoped_carriers_of_each_sign_per_cm3": {"900 K": 1500000000000000.0}, "fermi_level_below_the_valence_band_top_eV": {"300 K": [-0.11, -0.04, 0.03, 0.23], "600 K": [-0.26, -0.14, -0.01, 0.2], "900 K": [-0.44, -0.26, -0.08, 0.16]}, "conductivity_mass_in_electron_masses": {"300 K": [1.0, 1.0, 1.0, 1.2], "600 K": [1.1, 1.1, 1.1, 1.4], "900 K": [1.3, 1.3, 1.3, 1.6]}, "seebeck_mass_in_electron_masses": {"300 K": [1.6, 1.6, 1.5, 1.4], "600 K": [1.5, 1.5, 1.5, 1.6], "900 K": [1.5, 1.5, 1.5, 1.6]}, "highest_power_factor_over_relaxation_time_1e10_W_per_m_K2_s": {"300 K": 7.4, "600 K": 18, "900 K": 29}, "doping_at_that_power_factor_per_cm3": {"300 K": 1e+20, "600 K": 3e+20, "900 K": 7e+20}, "seebeck_coefficient_at_that_power_factor_microvolt_per_K": {"300 K": 156, "600 K": 146, "900 K": 151}, "gap_of_these_bands_eV": 1.68}, "structure": {"cell": {"a": 11.546, "b": 7.055, "c": 6.28}, "sites": [["Ag", "8b", 0.1482, 0.1353, 0], ["Si", "4a", 0, 0.3463, 0.472], ["S", "4a", 0, 0.3707, 0.8288], ["S", "8b", 0.1537, 0.2077, 0.3953]], "relaxed_in": "r²SCAN", "starting_structure": "a calculated one from the Open Quantum Materials Database"}, "ground_state": {"method": "r²SCAN", "program": "dft", "energy_above_hull_meV_per_atom": 12, "magnetic_order": "none"}, "notes_on_the_results": {"notes": ["The bands have a gap of 1.68 eV, against a gap of 1.70 eV without spin–orbit coupling.", "Within 0.3 eV of their top, the valence bands have maxima at the zone-boundary point k = (1, 0, 0) (one valley), at a point near k = (1, 0, 0.28) (2 valleys, 0.26 eV lower) and at a point near k = (0.02, 0.05, 0.38) (2 valleys, 0.27 eV lower). Here k is in the reciprocal axes of the conventional cell. Valleys with a barrier of under 15 meV between them count as one.", "The undoped values hang on the gap, and the coefficient above all on the assumption that electrons and holes have the same relaxation time. At 900 K they hold only for a perfect crystal, since a real one's defects can outnumber so few carriers. At 900 K the coefficient can be tens of μV/K off, since the sums count no state over 18 kT from the Fermi level. At 300 and 600 K the gap is too wide for the sums to give them.", "The remaining notes are on the crystal's structure and ground state.", "Another structure of this formula, one from the Materials Project in space group P2_1/c, lies 9 meV per atom below the crystal."]}, "run_times": {"this_property": ["r²SCAN+SOC single point with band energies, 4 runs (12 atoms, 36 k-points): from 8 s (bands at 4 k-points) to 37 s (bands at 115 k-points) on 16 vCPUs (AMD EPYC), summing to 1.7 min.", "BoltzTraP2, band interpolation and Boltzmann transport (12 atoms, 16 bands, 204 irreducible k-points): 11 s on 4 vCPUs (AMD EPYC).", "BoltzTraP2, band interpolation and search for valleys (12 atoms, 16 bands, 204 irreducible k-points): 7 s on 4 vCPUs (AMD EPYC).", "Together these used 28 vCPU-minutes."]}}